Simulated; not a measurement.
{"formula": "RbCu2F4", "space_group": "I4_1/a", "property": "magnetic ground state among collinear orders", "method": {"name": "r²SCAN", "program": "dft", "known_error": "On oxides and halides that come out as metals without a U in our tests, it told rightly whether a magnet has a net moment or is an antiferromagnet in 25 of 44, and gave moments to 32 of 38 that have no magnetic order. Its competing phases and elements may have used any of our builds. Put on one zero, their energies agreed within 0.13 meV per atom in nine of ten, but about one magnetic run in fifty ended in another state."}, "notes": ["The moments are spins alone, and a site's is that within a sphere whose radius is about 0.4 of its atom's shortest bond.", "Without a U, r²SCAN can turn an insulating oxide or halide with moments into a metal.", "r²SCAN can give a metal moments that are too large, or that the real one lacks, and can choose the wrong order."], "caution": "Some of these results are doubtful; see the notes after them.", "structure": {"origin_choice": 2, "cell": {"a": 6.411, "c": 10.48}, "sites": [["Rb", "4a", 0, 0.25, 0.125], ["Cu", "8d", 0, 0, 0.5], ["F", "16f", 0.1374, 0.0024, 0.3327]], "relaxed_in": "r²SCAN", "starting_structure": "a calculated one from the Alexandria database"}, "values": {"magnetic_order": "ferromagnetic", "kind_of_order_is_decided_in_this_method": false, "net_moment_μB_per_formula_unit": 1.0, "magnetisation_T": 0.11, "site_moments_μB": {"Cu": 0.41, "F": 0.05}, "spin_polarisation_at_fermi_level_percent": -100, "whole_band_gap_of_the_insulating_spin_eV": 2.1, "list_of_orders": [{"order": "parallel spins", "energy_meV_per_magnetic_atom": 0}, {"order": "spins opposed in half of the Cu–Cu pairs at 3.21 Å, 1/4 at 3.46 Å and half at 6.14 Å", "energy_meV_per_magnetic_atom": 5.4}, {"order": "spins opposed in all of the Cu–Cu pairs at 3.21 Å, half at 3.46 Å and all at 6.14 Å", "energy_meV_per_magnetic_atom": 10.0}, {"order": "spins opposed in all of the Cu–Cu pairs at 3.21 Å, half at 3.46 Å and none at 6.14 Å", "energy_meV_per_magnetic_atom": 12.7}]}, "ground_state": {"method": "r²SCAN", "program": "dft", "energy_above_hull_meV_per_atom": 99}, "notes_on_the_results": {"notes": ["By their coarse meshes of k-points, the list's energies can be several meV off.", "The polarisation is averaged over about 0.1 eV, and is negative since it favours the minority spin.", "The magnetic order is undecided, since the lowest states are too close to rank with confidence. One of them has opposed spins and no net moment, and the values are for another.", "This is the lowest state found from nine collinear starts. The list's distances and energies, per Cu, are from rougher runs with fewer k-points, on the structure relaxed from parallel spins. With the two compared states relaxed and with the full k-points, the best other state lies 3.2 meV per Cu higher. The list leaves out further states, from +13.0 up.", "It is a half-metal, with its gap in the majority spin."]}}